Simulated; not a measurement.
{"material": "P4₁2₁2 SiO₂(001) on Fm-3m ZrN(100)", "what": "A dielectric film's permittivity, and the inverse capacitance of its ideal interface, calculated in r²SCAN+rVV10", "check_against_measurements": "The interface capacitance from this method failed its check against measurements, so it is only an ideal, abrupt interface's and shouldn't be taken for a real device's. On six measured capacitors it did worse than guessing, being about 60 m²/F too low for two of amorphous Al₂O₃, for which sapphire stood in, and from 7 too low to 9 too high for the others. The permittivities were far better than guessing, but also missed the bars that were set beforehand: the static one through a few crystals with soft modes, and the electronic one narrowly.", "cell": {"method": "Both lattices are from r²SCAN+rVV10 in VASP, and the electrode is strained to fit the film. This is the pair's smallest fit, whose faces needn't be those that would grow. The learned potential PET-MAD, with D3's dispersion, relaxed 32 placings and chose the endings and how the two lie. r²SCAN+rVV10 in our DFT code then relaxed the stack to 0.01 eV/Å, within any symmetry that it nearly had, and with the electrode's last 3 Å held where that potential left it. The DFT runs have no spin. It wasn't searched for unstable modes, and nothing tests whether the two would react.", "film": {"bulk_lattice_lengths_A": [4.954, 4.954, 6.855], "atoms": 90, "thickness_between_outer_atoms_A": 25.8, "plane_at_the_interface_before_relaxing": "2 O"}, "electrode": {"bulk_lattice_lengths_A": [4.58, 4.58, 4.58], "atoms": 50, "thickness_between_outer_atoms_A": 9.6, "plane_at_the_interface_before_relaxing": "5 Zr and 5 N", "strain_in_the_plane": "−3.3% and −3.3%"}, "shortest_distance_across": "2.02 Å, from the electrode's Zr to the film's O"}, "definitions": "The permittivity is along the film's normal. For a film of thickness t, 1/C per area is t/(ε ε₀) plus this one interface's inverse capacitance, and a capacitor's other interface adds its own. t counts from where the film would begin if all its atoms had the density of its middle, and each Å by which that plane is moved into the film adds 11.29/ε m²/F. A negative value only means that the film acts thinner than t. The added oxide thickness is the same quantity in Å of SiO₂. The electrode's imperfect screening is included. A small part of that, the Fermi level's rise within its bands, was worked out from its levels outside the program. Here t counts from 1.89 Å above the electrode's highest atom. Our DFT code's own output counts t from the input's dielectric_boundary, midway between the two sides, and lacks that small part, so it prints another value.", "with_relaxed_ions": {"method": "r²SCAN+rVV10, on 4×4 k-points with 0.15 eV of Gaussian smearing. A charged sheet over the film draws in 3×10¹² electrons per cm², and the values come from a straight line through the potential's change in the film. The ions relax in its field, at 0 K, with the film free along its normal and in shear but clamped in its plane. Constant forces cancel those that the first relaxation left.", "program": "Our DFT code (PAW, 500 eV)", "known_error": "The permittivity was a median of 4% from measurements at room temperature, on 39 crystals, but four of the five measured above 30 came out 18 to 110% too high. The inverse capacitance failed its check, and in trials on about 40 stacks a thicker film, a tighter relaxation or an electrode's finer k-mesh moved it by up to 0.8 m²/F, but for one that then fell into another structure.", "errors_from_the_lines_bend_and_any_leak_alone": {"permittivity": 0.03, "inverse_capacitance_m2_per_F": 0.3}, "static_permittivity": 3.87, "inverse_interface_capacitance_m2_per_F": 1.0, "added_oxide_thickness_A": 0.4}, "with_frozen_ions": {"method": "r²SCAN+rVV10, on 4×4 k-points with 0.15 eV of Gaussian smearing. A charged sheet over the film draws in 3×10¹² electrons per cm², and the values come from a straight line through the potential's change in the film. The ions are frozen.", "program": "Our DFT code (PAW, 500 eV)", "known_error": "The permittivity was 5% too high on average, against 36 measured crystals. This inverse capacitance wasn't compared with measurements. A k-mesh twice as fine moved it by up to 0.3 m²/F on ten electrodes. VASP repeated it within 0.5 on five of the six stacks that had a value in both codes.", "errors_from_the_lines_bend_and_any_leak_alone": {"permittivity": 0.001, "inverse_capacitance_m2_per_F": 0.03}, "electronic_permittivity": 2.25, "inverse_interface_capacitance_m2_per_F": 3.0, "added_oxide_thickness_A": 1.0}, "bulk_crystal": {"method": "The dielectric response of the film's bulk crystal in r²SCAN+rVV10, along the film's normal, at 0 K and in a fixed cell", "program": "our DFT code", "known_error": "Against measurements, the electronic value was 5% too high on average (41 crystals). The static one was a median of 5% off (43), but up to 60% too high where a mode is soft, and over three times too high in rutile.", "pressure_at_this_lattice_GPa": -0.6, "static_permittivity": 3.85, "electronic_permittivity": 2.24}, "structure": {"about": "As relaxed above. The first 90 atoms are the film's.", "cell_in_the_plane_A": [[4.954, 4.954], [-4.954, 4.954]], "symbols": "O Si O O Si O O Si O O Si O O Si O O Si O O Si O O Si O O Si O O Si O O Si O O Si O O Si O O Si O O Si O O Si O O Si O O Si O O Si O O Si O O Si O O Si O O Si O O Si O O Si O O Si O O Si O O Si O O Si O O Si O Zr N Zr N Zr N Zr N Zr N Zr N Zr N Zr N Zr N Zr N Zr N Zr N Zr N Zr N Zr N Zr N Zr N Zr N Zr N Zr N Zr N Zr N Zr N Zr N Zr N", "positions_A": "-1.18 5.68 41.88; -2.68 5.73 41.58; 1.13 4.56 41.87; 1.48 2.07 41.23; 1.54 3.63 40.66; 3.05 3.84 40.12; 0.54 3.70 39.39; 3.90 4.02 38.76; -1.29 5.38 38.46; -1.50 7.88 37.66; -1.61 6.34 37.19; -3.12 6.07 36.68; -0.61 6.06 35.96; 0.98 0.87 35.33; 1.17 4.38 35.02; 1.42 1.90 34.17; 1.54 3.45 33.75; 3.06 3.73 33.29; 0.56 3.76 32.50; 3.92 3.98 31.95; -1.22 5.45 31.59; -1.49 7.93 30.77; -1.60 6.39 30.33; -3.11 6.07 29.86; -0.62 6.12 29.07; 0.95 0.87 28.54; 1.14 4.35 28.26; 1.37 1.89 27.36; 1.53 3.45 26.98; 3.05 3.75 26.55; 0.58 3.79 25.73; 3.88 3.96 25.18; -1.15 5.47 24.74; -1.64 7.94 24.03; -1.61 6.41 23.51; -3.07 5.94 23.02; -0.60 6.32 22.26; -3.99 5.80 21.70; 1.08 4.41 21.61; 1.37 1.97 20.63; 1.49 3.54 20.31; 2.99 3.95 19.89; 0.44 3.87 19.11; 3.65 3.87 18.39; -2.06 7.64 17.60; 0.76 6.82 43.45; 0.48 6.05 42.17; -3.54 4.42 41.48; 0.84 6.82 40.72; -3.54 3.27 40.29; -2.00 3.20 39.80; 0.52 8.82 39.08; -0.94 3.82 38.76; 3.66 5.49 38.18; -1.03 3.01 37.36; -1.48 1.52 36.93; 1.91 6.47 36.50; -0.59 1.06 35.67; 0.89 5.93 35.38; -3.74 4.32 34.82; 1.06 6.79 34.02; -3.51 3.34 33.56; -1.96 3.41 33.13; 0.53 8.71 32.30; -0.95 3.91 31.97; 3.72 5.50 31.46; -1.15 3.02 30.63; -1.50 1.51 30.20; 1.89 6.38 29.78; -0.60 1.08 28.93; 0.91 5.92 28.59; -3.80 4.32 28.00; 1.18 6.77 27.25; -3.51 3.33 26.75; -1.97 3.48 26.29; 0.48 8.62 25.50; -0.92 3.93 25.15; 3.71 5.49 24.68; -1.06 3.01 23.83; -1.47 1.50 23.41; 1.93 6.47 22.99; -0.58 1.02 22.15; 0.92 6.00 21.83; -3.79 4.36 21.00; 1.23 6.77 20.43; 1.36 8.25 19.80; -2.11 3.46 19.15; 0.29 8.46 18.61; -0.83 3.58 18.17; 3.56 5.30 17.65; 0.48 6.56 6.23; 1.48 4.58 6.00; 1.47 4.58 8.45; -0.51 3.58 8.41; 0.48 6.55 10.78; 1.48 4.57 10.76; 1.48 4.56 13.08; 0.48 6.56 13.09; 0.48 6.55 15.27; 1.49 4.56 15.38; 3.46 5.57 6.23; -0.50 8.54 6.00; -0.51 8.54 8.45; 2.47 2.59 8.41; 3.46 5.56 10.71; -0.51 8.54 10.75; -0.53 8.55 13.06; 3.46 5.57 13.09; 3.46 5.57 15.64; -0.52 8.55 15.32; -0.51 3.59 6.23; 0.49 1.60 6.00; 0.48 1.60 8.45; 3.46 5.57 8.41; -0.51 3.58 10.75; 0.48 1.60 10.76; 0.48 1.62 13.08; -0.50 3.59 13.05; -0.53 3.58 15.37; 0.50 1.59 15.39; 2.47 2.59 6.23; -1.50 5.57 6.00; -1.50 5.57 8.45; -3.48 4.57 8.41; 2.46 2.60 10.71; -1.50 5.57 10.75; -1.50 5.56 13.07; 2.46 2.59 13.08; 2.48 2.59 15.63; -1.51 5.58 15.36; -3.48 4.58 6.23; -2.49 2.59 6.00; -2.49 2.59 8.45; 0.48 6.56 8.41; -3.48 4.58 10.77; -2.49 2.59 10.75; -2.47 2.58 13.07; -3.49 4.57 13.08; -3.48 4.57 15.28; -2.51 2.57 15.41"}, "notes_on_the_results": {"warnings": ["At the interface, 1 O of the film's atoms lost at least half of their bonds within it."]}, "run_times": ["structure search with the learned potential PET-MAD and D3 (140 atoms): 432 s on 16 vCPUs (AMD EPYC).", "r²SCAN+rVV10 relaxation of the stack in our DFT code (140 atoms): 1,265 s on 16 vCPUs (AMD EPYC).", "r²SCAN+rVV10 gating of the stack with frozen ions in our DFT code (140 atoms): 543 s on 16 vCPUs (AMD EPYC).", "r²SCAN+rVV10 gating of the stack with relaxed ions in our DFT code (140 atoms): 2,427 s on 32 vCPUs (AMD EPYC).", "r²SCAN+rVV10 dielectric response of the bulk crystal in our DFT code (12 atoms): 39 s on 16 vCPUs (AMD EPYC)."]}